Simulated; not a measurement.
{"formula": "CuMg30FeO32", "space_group": "P4/mmm", "property": "Bader charges", "method": {"name": "r²SCAN+U (U = 2.5 eV on Fe), with Bader's analysis of the density", "program": "our DFT code", "known_error": "In our tests on over 100 crystals, our DFT code's and VASP's mean charges of an element differed by 0.01 e in the median, and by about 0.3 e at most, in perchlorates, where our DFT code's match a calculation with all the electrons."}, "notes": ["Sites are numbered by element in the order of the structure's list, and are given only where an element's atoms differ by 0.05 e or more.", "A Bader charge is not an oxidation state: in a salt it's usually smaller, and in an alloy it also counts how the atoms share the space.", "Our own script averages the atoms' charges, and gives any maximum of the density on a bond between two like atoms of a non-metal or metalloid to those atoms.", "The remaining notes are on the crystal's structure and ground state.", "r²SCAN binds monovalent Cu in oxides too weakly against divalent Cu and the metal, by about 0.1 eV for each Cu atom in our test against measurement. So it makes Cu₂O unstable against CuO and Cu, though the real one is stable.", "r²SCAN+U can choose the wrong magnetic order, or give one to a crystal that really has none."], "caution": "The crystal's structure or ground state is in some doubt; see the notes after the results.", "values": {"mean_charges_e": {"Cu": 1.13, "Mg": 1.74, "Fe": 1.4, "O": -1.71}, "charges_of_unlike_sites_e": {"O1": -1.62, "O2": -1.74, "O3": -1.74, "O4": -1.63, "O5": -1.69, "O6": -1.74, "O7": -1.74, "O8": -1.74}, "mean_basin_volumes_Å3": {"Cu": 8.8, "Mg": 4.5, "Fe": 8.8, "O": 13.9}}, "structure": {"cell": {"a": 8.408, "c": 8.449}, "sites": [["Cu", "1a", 0, 0, 0], ["Mg", "1c", 0.5, 0.5, 0], ["Mg", "1d", 0.5, 0.5, 0.5], ["Mg", "2e", 0, 0.5, 0.5], ["Mg", "2f", 0, 0.5, 0], ["Mg", "4j", 0.2494, 0.2494, 0], ["Mg", "4k", 0.2497, 0.2497, 0.5], ["Mg", "8s", 0.2495, 0, 0.251], ["Mg", "8t", 0.2499, 0.5, 0.2502], ["Fe", "1b", 0, 0, 0.5], ["O", "2g", 0, 0, 0.2618], ["O", "2h", 0.5, 0.5, 0.249], ["O", "4i", 0, 0.5, 0.2473], ["O", "4l", 0.247, 0, 0], ["O", "4m", 0.2588, 0, 0.5], ["O", "4n", 0.2492, 0.5, 0], ["O", "4o", 0.2511, 0.5, 0.5], ["O", "8r", 0.2495, 0.2495, 0.2495]], "relaxed_in": "r²SCAN+U (U = 2.5 eV on Fe)", "starting_structure": "a calculated one from the Materials Project"}, "ground_state": {"method": "r²SCAN+U", "program": "our DFT code", "energy_above_hull_meV_per_atom": 20, "magnetic_order": "ferromagnetic", "kind_of_order_is_decided_in_this_method": false}, "notes_on_the_results": {"notes": ["The remaining notes are on the crystal's structure and ground state.", "The magnetic order is undecided, since the lowest states are too close to rank with confidence.", "The crystal has moments on Cu, which has no U, and in our tests on such compounds so narrow a gap in r²SCAN+U was typically a seventh of HSE06's."]}, "run_times": {"this_property": ["Our DFT code, r²SCAN+U single point with Bader charges (64 atoms, 96 k-points, spin-polarised): 2.8 min on 16 vCPUs (Intel Xeon)."]}}